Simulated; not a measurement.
{"formula": "C13H13BrN2O5", "space_group": "P2_1", "property": "Bader charges", "method": {"name": "r²SCAN+rVV10, with Bader's analysis of the density", "program": "our DFT code", "known_error": "In our tests on over 100 crystals, our DFT code's and VASP's mean charges of an element differed by 0.01 e in the median, and by about 0.3 e at most, in perchlorates, where our DFT code's match a calculation with all the electrons."}, "notes": ["Sites are numbered by element in the order of the structure's list, and are given only where an element's atoms differ by 0.05 e or more.", "A Bader charge is not an oxidation state: in a salt it's usually smaller, and in an alloy it also counts how the atoms share the space.", "Our own script averages the atoms' charges, and gives any maximum of the density on a bond between two like atoms of a non-metal or metalloid to those atoms.", "The remaining notes are on the crystal's structure and ground state.", "In a crystal of molecules, the gap in r²SCAN+rVV10 was typically 35 to 45% narrower than by G₀W₀ in our tests."], "caution": "The crystal's structure or ground state is in some doubt; see the notes after the results.", "values": {"mean_charges_e": {"C": 0.3, "H": 0.13, "O": -0.92, "N": -0.43, "Br": -0.1}, "charges_of_unlike_sites_e": {"C1": 0.09, "C2": 1.53, "C3": -0.11, "C4": 0.02, "C5": 0.22, "C6": 0.04, "C7": 0.05, "C8": 0.02, "C9": 0.44, "C10": 0.45, "C11": 1.1, "C12": 0.01, "C13": 0.0, "H1": 0.1, "H2": 0.15, "H3": 0.05, "H4": 0.08, "H5": 0.08, "H6": 0.09, "H7": 0.5, "H8": 0.05, "H9": 0.01, "H10": 0.02, "H11": 0.02, "H12": 0.46, "H13": 0.1, "O1": -1.26, "O2": -1.16, "O3": -1.2, "O4": -0.49, "O5": -0.51, "N1": 0.44, "N2": -1.29}, "mean_basin_volumes_Å3": {"C": 9.0, "H": 5.8, "O": 15.3, "N": 11.5, "Br": 35.5}}, "structure": {"cell": {"a": 5.346, "b": 17.015, "c": 7.327, "beta": 93.42}, "sites": [["C", "2a", 0.0029, 0, 0.2373], ["C", "2a", 0.0124, 0.447, 0.4375], ["C", "2a", 0.0543, 0.6604, 0.1236], ["C", "2a", 0.0364, 0.0959, 0.9752], ["C", "2a", 0.0261, 0.4239, 0.873], ["C", "2a", 0.082, 0.5719, 0.8697], ["C", "2a", 0.1156, 0.4968, 0.5811], ["C", "2a", 0.2604, 0.7028, 0.0727], ["C", "2a", 0.2868, 0.6152, 0.8188], ["C", "2a", 0.3131, 0.8572, 0.6491], ["C", "2a", 0.3161, 0.544, 0.5454], ["C", "2a", 0.378, 0.6794, 0.9182], ["C", "2a", 0.5086, 0.8111, 0.5549], ["H", "2a", 0.0472, 0.8737, 0.2052], ["H", "2a", 0.066, 0.9268, -0.0018], ["H", "2a", 0.1815, 0.8195, 0.7167], ["H", "2a", 0.1955, 0.0627, 0.9317], ["H", "2a", 0.2066, 0.0042, 0.2631], ["H", "2a", 0.3307, 0.753, 0.1504], ["H", "2a", 0.357, 0.5131, 0.2864], ["H", "2a", 0.3966, 0.8977, 0.7509], ["H", "2a", 0.4239, 0.7624, 0.4765], ["H", "2a", 0.3519, 0.2879, 0.3445], ["H", "2a", 0.3942, 0.3492, 0.5375], ["H", "2a", 0.4438, 0.0894, 0.6294], ["H", "2a", 0.5409, 0.7106, 0.8759], ["O", "2a", 0.0834, 0.4426, 0.2804], ["O", "2a", 0.1785, 0.9026, 0.5087], ["O", "2a", 0.4163, 0.5965, 0.6674], ["O", "2a", 0.3283, 0.3344, 0.9769], ["O", "2a", 0.4529, 0.4533, 0.9338], ["N", "2a", 0.2902, 0.4025, 0.9309], ["N", "2a", 0.4389, 0.5443, 0.3919], ["Br", "2a", 0.0998, 0.1922, 0.6607]], "relaxed_in": "r²SCAN+rVV10", "starting_structure": "a measured one from the Crystallography Open Database"}, "ground_state": {"method": "r²SCAN+rVV10", "program": "our DFT code", "energy_above_hull_meV_per_atom": 341, "magnetic_order": "none"}, "notes_on_the_results": {"notes": ["The remaining notes are on the crystal's structure and ground state.", "The crystal's relaxation moved far from the starting structure.", "Its volume ends 7% smaller than in the measured structure from which it began. The calculation leaves out thermal and zero-point expansion."]}, "run_times": {"this_property": ["Our DFT code, r²SCAN+rVV10 single point with Bader charges (68 atoms, 72 k-points): 74 s on 16 vCPUs (Intel Xeon)."]}}